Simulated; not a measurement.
{"formula": "Li5NiF8", "space_group": "Cmmm", "property": "relaxed structure and formation energy", "method": {"name": "r²SCAN+U (U = 2.4 eV on Ni)", "program": "dft", "known_error": "On oxides and halides with a U in our tests, it missed measured formation enthalpies by 0.03 eV per atom and volumes by 1% on average. Its competing phases and elements may have used any of our builds. Put on one zero, their energies agreed within 0.13 meV per atom in nine of ten, but about one magnetic run in fifty ended in another state."}, "notes": ["A learned potential took the relaxation's first steps, and DFT finished it. No distortion of lower symmetry was looked for, except any that an order of spins or orbitals brings, so the crystal may be unstable against one.", "The hull is built from a list of measured and predicted phases of these elements, in the same method. Most of those were relaxed by a learned potential and then loosely by DFT, which in a few left the potential's cell as it was.", "The energies of the metals with a U, and of O₂, F₂ and Cl₂, each have a shift that is fitted to measured formation enthalpies.", "In our tests on fluorides of Cr and Co, the method favoured the metal's higher valence by about 0.2 eV per metal atom, which bears on the energy above the hull.", "A label such as Li1 counts that element's sites, in the structure's order.", "The formation energy is relative to bcc Li, Ni's fitted energy and F₂'s fitted energy.", "Our list of phases has no other structure of this formula, so none was compared.", "In our tests on five chlorides and bromides, the gap in r²SCAN with a U was up to 1.5 eV too narrow. We have tested no fluoride, whose gap may be several eV too narrow.", "r²SCAN+U can choose the wrong magnetic order, or give one to a crystal that really has none."], "caution": "Some of these results are doubtful; see the notes after them.", "structure": {"cell": {"a": 5.575, "b": 8.479, "c": 5.667}, "sites": [["Li", "2a", 0, 0, 0], ["Li", "8m", 0.25, 0.25, 0.2384], ["Ni", "2d", 0, 0, 0.5], ["F", "4i", 0, 0.2302, 0], ["F", "4j", 0, 0.2337, 0.5], ["F", "8o", 0.2252, 0, 0.2694]], "relaxed_in": "r²SCAN+U (U = 2.4 eV on Ni)", "before_relaxation": {"source": "a calculated one, made by putting other elements into a structure from the Materials Project or the Crystallography Open Database and relaxing it with the learned potential PET-OMat", "space_group": "Cmmm", "cell": {"a": 5.672, "b": 8.709, "c": 5.717}, "sites": [["Li", "2a", 0, 0, 0], ["Li", "8m", 0.25, 0.25, 0.2386], ["Ni", "2d", 0, 0, 0.5], ["F", "4i", 0, 0.2293, 0], ["F", "4j", 0, 0.2308, 0.5], ["F", "8o", 0.2241, 0, 0.2697]]}}, "values": {"formation_energy_eV_per_atom": -2.801, "energy_above_hull_meV_per_atom": 26, "band_gap_eV": 1.4, "gap_is_direct": false, "least_direct_gap_eV": 1.41, "density_g_per_cm3": 3.04, "volume_Å3_per_atom": 9.57, "magnetic_order": "ferromagnetic", "kind_of_order_is_decided_in_this_method": false, "net_moment_μB_per_formula_unit": 1.0, "dimensions_of_bonding": 3, "is_polar": false, "nearest_neighbours_Å": {"Ni–F": 1.81, "Li–F": 1.95}, "neighbours": {"Li1": "6 F (2 at 1.95 and 4 at 1.98 Å) [LiF₆ octahedron, angles 79 to 101°]", "Li2": "6 F (2 at 1.95, 2 at 2.04 and 2 at 2.13 Å) [LiF₆ octahedron, angles 80 to 101°]", "Ni": "6 F (4 at 1.81 and 2 at 1.98 Å) [NiF₆ octahedron]", "F1": "5 Li at 1.95 Å", "F2": "1 Ni at 1.98 Å and 4 Li at 2.04 Å", "F3": "1 Ni at 1.81 Å and 3 Li (1 at 1.98 and 2 at 2.13 Å)"}, "shortest_distances_of_other_pairs_Å": {"Li–Li": 2.7, "Li–Ni": 2.83}, "lowest_mixture_of_other_formulas": [{"formula": "Li2NiF5", "space_group": "C2/c", "share_of_atoms": 0.571, "formation_energy_eV_per_atom": -2.562, "structure_is_by_analogy": true}, {"formula": "LiF", "space_group": "Fm-3m", "share_of_atoms": 0.429, "formation_energy_eV_per_atom": -3.182, "structure_is_from": "the Materials Project"}], "energy_above_that_mixture_meV_per_atom": 26}, "notes_on_the_results": {"notes": ["Another state ties with parallel spins, which are shown by convention.", "The lowest orders that were compared lie within 1 meV per magnetic atom of each other, so in this method the crystal would order only below about 10 K, if at all, unless other pairs of spins couple more strongly.", "Through its 6 F, Li1 shares edges with 8 Li and 2 Ni. Through its 6 F, Li2 shares edges with 6 Li and 2 Ni, and corners with 6 Li (Li–F–Li 168 to 172°). Through its 6 F, Ni shares edges with 10 Li.", "The magnetic order is undecided, since the lowest states are too close to rank with confidence.", "The gap depends on the order: in r²SCAN+U and on the same k-points, another state, with opposed spins and no net moment, has a gap that is 0.18 eV wider.", "Occupations of the d shells' natural orbitals, out of 1 for each spin, with U = 2.4 eV on Ni: Ni, majority 1.00 × 4, 0.47 and minority 1.00 × 3, 0.32, 0.21.", "The electrons with a U may settle in several states, and this is the lowest that a search found in this cell.", "The band gap is indirect, from a point near k = (0.35, 0, 0.5) to the zone-boundary point k = (0.5, 0.5, 0.5). Both edges of the gap belong to the majority spin. The least direct gap within one spin lies at the zone-boundary point k = (0.5, 0.5, 0.5). Here k is in the reciprocal axes of the conventional cell."]}, "run_times": {"relaxation_and_ground_state": ["The learned potential PET-OMat, first guess at the structure, which DFT may not use (14 atoms): 7 s on 4 vCPUs (Intel Xeon).", "r²SCAN+U single point, 13 runs: from 7 s (14 atoms, 48 k-points, light settings) to 24 s (28 atoms, 24 k-points, spin-polarised, light settings) on 4 vCPUs (Intel Xeon), summing to 3.0 min.", "r²SCAN+U single point, 2 runs (spin-polarised): 5 s (14 atoms, 300 k-points) and 9 s (28 atoms, 150 k-points) on 16 vCPUs (AMD EPYC).", "r²SCAN+U search for the lowest filling of the orbitals, 3 runs (14 atoms, 3×3×3 k-mesh, spin-polarised, light settings): 12 to 54 s each on 4 vCPUs (Intel Xeon), summing to 2.0 min.", "r²SCAN+U relaxation (14 atoms, 60 k-points, spin-polarised, 7 steps): 11 s on 16 vCPUs (Intel Xeon).", "r²SCAN+U single point with band energies, 2 runs (14 atoms, 300 k-points, spin-polarised): 7 s (bands at 17 k-points) and 14 s (bands at 77 k-points) on 16 vCPUs (Intel Xeon).", "Together these used 33 vCPU-minutes."]}}